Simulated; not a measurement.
{"formula": "Ca2In17", "space_group": "R-3m", "property": "plasma frequency and Fermi velocity", "method": {"name": "r²SCAN", "program": "The DFT code and BoltzTraP2 26.3.1", "known_error": "In our tests on 28 metals, its plasma frequencies missed the measured ones by 13% in the median and were mostly too high, most of all in the magnets Fe and FeSn, at 1.7 and 2.6 times the measured."}, "notes": ["BoltzTraP2 interpolated the bands from 2545 irreducible k-points. The sums over the Fermi surface are at 300 K, without spin–orbit coupling. The plasma frequency is Drude's, unscreened. All electrons are taken to have one mean free path λ, which isn't calculated. Correlations that make electrons heavier are left out."], "values": {"plasma_frequency_eV": 4.53, "rms_fermi_velocity_1e5_m_per_s": 7.49, "resistivity_times_mean_free_path_1e-16_ohm_m2": 19.0, "lowest_plasma_frequency_eV": 4.44, "highest_plasma_frequency_eV": 4.71, "resistivity_times_mean_free_path_along_best_axis_1e-16_ohm_m2": 17.9, "resistivity_times_mean_free_path_along_worst_axis_1e-16_ohm_m2": 19.6}, "structure": {"cell": {"a": 9.51, "c": 19.673}, "sites": [["Ca", "6c", 0, 0, 0.2821], ["In", "6c", 0, 0, 0.1029], ["In", "9d", 0.5, 0, 0.5], ["In", "18f", 0.2995, 0, 0], ["In", "18h", 0.1222, 0.8778, 0.4442]], "relaxed_in": "r²SCAN", "starting_structure": "a calculated one from the Alexandria database"}, "ground_state": {"method": "r²SCAN", "program": "dft", "energy_above_hull_meV_per_atom": 50, "magnetic_order": "none"}, "notes_on_the_results": {"notes": ["The plasma frequency is 4.44 eV in the ab plane and 4.71 along c, with a root mean square of 4.53. On their own k-mesh, these sums have 0.38 states per eV and atom at the Fermi level.", "The resistivity times λ is 19.6 × 10⁻¹⁶ Ω m² in the ab plane and 17.9 along c, with a harmonic mean of 19.0."]}, "run_times": {"this_property": ["r²SCAN single point with band energies, 12 runs (19 atoms, 80 k-points): from 15 s (bands at 26 k-points) to 5.5 min (bands at 1,272 k-points) on 16 vCPUs, summing to 25 min.", "BoltzTraP2, band interpolation and Boltzmann transport, 6 runs (19 atoms, 8 bands): from 3 s (26 irreducible k-points) to 48 s (2,545 irreducible k-points) on 4 vCPUs (AMD EPYC), summing to 78 s.", "Together these used 6.7 vCPU-hours."]}}